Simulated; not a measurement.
{"formula": "RbSiH", "space_group": "P2_1/m", "property": "electric field gradients and quadrupole couplings", "method": {"name": "r²SCAN+rVV10", "program": "dft", "known_error": "In our tests on 74 crystals, 83 quadrupole couplings of various elements lay typically 10% from the measured ones, and within 25% four times in five, though small ones can be far off."}, "notes": ["The gradients are for atoms at rest. Vzz is the tensor's principal value of largest size. A coupling is the size of eQVzz/h, for the isotope's tabulated quadrupole moment Q (Stone, IAEA, INDC(NDS)-0833, 2021).", "Our tests had no ²H."], "caution": "The crystal's structure or ground state is in some doubt; see the notes after the results.", "structure": {"cell": {"a": 5.298, "b": 3.993, "c": 7.13, "beta": 110.05}, "sites": [["Rb", "2e", 0.1689, 0.25, 0.3066], ["Si", "2e", 0.422, 0.25, 0.8922], ["H", "2e", 0.1409, 0.25, 0.9112]], "relaxed_in": "r²SCAN+rVV10", "starting_structure": "a calculated one from the Alexandria database"}, "values": {"sites": {"Rb": {"Vzz_1e21_V_per_m2": 3.39, "asymmetry": 0.53, "Vzz_axis": "along b", "isotope": "87Rb", "quadrupole_coupling_size_MHz": 10.9, "highest_NQR_line_MHz": 5.72}, "Si": {"Vzz_1e21_V_per_m2": -3.38, "asymmetry": 0.46}, "H": {"Vzz_1e21_V_per_m2": 1.21, "asymmetry": 0.03, "isotope": "2H", "quadrupole_coupling_size_MHz": 0.084, "highest_NQR_line_MHz": 0.063}}}, "ground_state": {"method": "r²SCAN+rVV10", "program": "dft", "energy_above_hull_meV_per_atom": 41, "magnetic_order": "none"}, "notes_on_the_results": {"notes": ["The remaining notes are on the crystal's structure and ground state.", "At its size, the gap in r²SCAN+rVV10 is typically 20 to 40% too narrow, by our tests, and can be under half the real one."]}, "run_times": {"this_property": ["r²SCAN+rVV10 single point with electric field gradients (6 atoms, 270 k-points): 10 s on 4 vCPUs (Intel Xeon)."]}}